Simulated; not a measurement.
{"formula": "Ca12MgPd5", "space_group": "Immm", "property": "electric field gradients and quadrupole couplings", "method": {"name": "r²SCAN", "program": "our DFT code", "known_error": "In our tests on 74 crystals, 83 quadrupole couplings of various elements lay typically 10% from the measured ones, and within 25% four times in five, though small ones can be far off."}, "notes": ["The gradients are for atoms at rest. Vzz is the tensor's principal value of largest size. A coupling is the size of eQVzz/h, for the isotope's tabulated quadrupole moment Q (Stone, IAEA, INDC(NDS)-0833, 2021). A site's number counts its element's sites in the structure's order."], "caution": "Some of these results are doubtful; see the notes after them.", "values": {"sites": {"Ca1": {"Vzz_1e21_V_per_m2": -1.7, "asymmetry": 0.92, "isotope": "43Ca", "quadrupole_coupling_size_MHz": 1.68, "highest_NQR_line_MHz": 0.328}, "Ca2": {"Vzz_1e21_V_per_m2": 0.78, "asymmetry": 0.76, "isotope": "43Ca", "quadrupole_coupling_size_MHz": 0.768, "highest_NQR_line_MHz": 0.154}, "Ca3": {"Vzz_1e21_V_per_m2": -2.7, "asymmetry": 0.06, "isotope": "43Ca", "quadrupole_coupling_size_MHz": 2.66, "highest_NQR_line_MHz": 0.57}, "Mg": {"Vzz_1e21_V_per_m2": 0.52, "asymmetry": 0.65, "Vzz_axis": "along b", "isotope": "25Mg", "quadrupole_coupling_size_MHz": 2.49, "highest_NQR_line_MHz": 0.699}, "Pd1": {"Vzz_1e21_V_per_m2": -6.53, "asymmetry": 0.32, "isotope": "105Pd", "quadrupole_coupling_size_MHz": 104, "highest_NQR_line_MHz": 30.6}, "Pd2": {"Vzz_1e21_V_per_m2": 8.23, "asymmetry": 0.94, "isotope": "105Pd", "quadrupole_coupling_size_MHz": 131, "highest_NQR_line_MHz": 35.1}, "Pd3": {"Vzz_1e21_V_per_m2": 4.39, "asymmetry": 0.5, "isotope": "105Pd", "quadrupole_coupling_size_MHz": 70.1, "highest_NQR_line_MHz": 20.1}}}, "structure": {"cell": {"a": 9.674, "b": 9.998, "c": 11.011}, "sites": [["Ca", "8l", 0, 0.1876, 0.2708], ["Ca", "8m", 0.3209, 0, 0.1623], ["Ca", "8n", 0.2153, 0.3268, 0], ["Mg", "2a", 0, 0, 0], ["Pd", "2c", 0.5, 0.5, 0], ["Pd", "4h", 0, 0.3194, 0.5], ["Pd", "4j", 0.5, 0, 0.3731]], "relaxed_in": "r²SCAN", "starting_structure": "a calculated one from the Alexandria database"}, "ground_state": {"method": "r²SCAN", "program": "our DFT code", "energy_above_hull_meV_per_atom": 48, "magnetic_order": "none"}, "notes_on_the_results": {"notes": ["The gradient at Pd1, Pd2 and Pd3 is what is left of large parts that cancel. In our repeats of gradients over 0.3 × 10²¹ V/m² that passed our other checks, our DFT code's and VASP's sizes differed by over a quarter at 3 of 36 sites of Pd and 12 of 55 of Pt.", "At Ca1, Ca2, Ca3, Pd1, Pd2 and Pd3, a coarser mesh of k-points may change the gradient by up to a quarter, or by 0.04 × 10²¹ V/m² where it is small.", "Where the asymmetry is near 1, Vzz's sign and axis say little."]}, "run_times": {"this_property": ["Our DFT code, r²SCAN single point with electric field gradients, 2 runs (18 atoms): 28 s (192 k-points) and 38 s (7×7×7 k-mesh) on 16 vCPUs (Intel Xeon)."]}}